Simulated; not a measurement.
{"formula": "CaVMnP2", "space_group": "I-4m2", "property": "orbital make-up of the electronic states", "method": {"name": "r²SCAN, with Löwdin's projections of the states", "program": "our DFT code", "known_error": "In our tests on 61 crystals, our DFT code and VASP agreed within 0.05 eV on a centre and 1 point on a share nine times in ten, but another choice of orbitals often changes a share by 10 to 60% of itself, and typically moves a centre by 0.1 eV, or by 0.3 for an early metal's d and 0.7 for a metal's p."}, "notes": ["Our DFT code projects the states on free atoms' orbitals, made orthogonal by Löwdin's method, and our own script averages over energy, so counts and shares are approximate.", "A shell's centre is the mean energy of the middle 80% of its filled states, over all its element's atoms, and its marks are the means around their 10% and 90% points. Its count includes its share of the bonds, so a formally empty shell has one too.", "Energies are from the Fermi level, and states are counted down to −12 eV, or −17 for V 3d and P 3p. A shell may have gaps between its marks, so its centre is a mean and needn't be a level. Weight in a distant band can pull a mark far out, and the centre too.", "Densities of states are of both spins, and are converged to about 5%, except beside narrow peaks and in dips. Those at the Fermi level are averaged over about 0.1 eV, so beside a steep edge they take in its tail.", "The rest of the states lies in shells that aren't named, such as most elements' outer s, or in no orbital, as between the atoms. Most metals' empty p shells aren't projected on, so their neighbours' counts and shares take in part of that weight.", "The empty d shell of Ca is projected on for the shares, and not for the counts.", "The d shell of Ca is wide enough to take in part of the neighbours' states, so its weight at the Fermi level can be too high.", "The remaining notes are on the crystal's structure and ground state.", "r²SCAN can give a metal moments that are too large, or that the real one lacks, and can choose the wrong order."], "structure": {"cell": {"a": 3.857, "c": 11.872}, "sites": [["Ca", "2a", 0, 0, 0], ["V", "2c", 0, 0.5, 0.25], ["Mn", "2d", 0, 0.5, 0.75], ["P", "4e", 0, 0, 0.3686]], "relaxed_in": "r²SCAN", "starting_structure": "a calculated one from the Alexandria database"}, "values": {"filled_shells": {"V 3d": {"electrons_per_atom": 4.0, "centre_eV": -2.02, "lower_mark_eV": -5.0, "upper_mark_eV": -0.4}, "Mn 3d": {"electrons_per_atom": 5.7, "centre_eV": -2.82, "lower_mark_eV": -4.8, "upper_mark_eV": -0.8}, "P 3p": {"electrons_per_atom": 4.2, "centre_eV": -3.71, "lower_mark_eV": -5.4, "upper_mark_eV": -1.4}}, "states_at_the_fermi_level_per_eV_per_atom": 0.39, "mean_states_per_eV_per_atom_in_ranges_from_the_fermi_level": {"−1.5 to 0 eV": 0.6, "−0.3 to 0 eV": 0.41, "0 to 0.3 eV": 0.29, "0 to 1.5 eV": 0.6}, "shares_at_the_fermi_level_percent": {"V 3d": 48, "Mn 3d": 22, "P 3p": 12, "Ca 3d": 9, "the rest": 8}, "states_at_the_fermi_level_per_eV_per_atom_of_its_element": {"Ca 3d": 0.18, "V 3d": 0.95, "Mn 3d": 0.42, "P 3p": 0.12}}, "ground_state": {"method": "r²SCAN", "program": "our DFT code", "energy_above_hull_meV_per_atom": 82, "magnetic_order": "ferrimagnetic"}, "notes_on_the_results": {"notes": ["Within 1.5 eV of the Fermi level the density of states, per eV and atom and averaged over about 0.1 eV, is highest (1.43) at the upper end of that range. Within 1.5 eV of the Fermi level it is lowest (0.24) at +0.25 eV."]}, "run_times": {"this_property": ["Our DFT code, r²SCAN single point with density of states, 2 runs (5 atoms, 10×10×10 k-mesh, 18×18×18 k-mesh for the density of states, spin-polarised): 58 to 66 s each on 16 vCPUs (Intel Xeon).", "Of these, the runs added for the analysis of the shells (methods run: r²SCAN) used 18 vCPU-minutes.", "Of these, the runs added for the analysis of the Fermi level (methods run: r²SCAN) used 15 vCPU-minutes.", "A calculation may also rest on runs that weren't added for it."]}}